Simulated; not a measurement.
{"formula": "Na6AmO6", "space_group": "R-3", "property": "band gap", "method": {"name": "HSE06, without phonons or spin–orbit coupling", "program": "our DFT code", "known_error": "We have no test on such magnets, and in our tests on four magnetic dioxides of actinides HSE06 missed the measured gap by 0.3 eV on average."}, "notes": ["Whether the gap is direct is judged in the zone of the magnetic cell, which is twice as large as the crystal's primitive cell and folds its bands.", "With americium this gap may depend on the code: in our one test, of its diiodide, VASP's was 0.4 eV narrower than our DFT code's.", "Spin–orbit coupling, which is left out, splits a partly filled f shell, and may change this gap markedly.", "The remaining notes are on the crystal's structure and ground state.", "Nearly all the compounds of Am from which the hull is built are copies of like elements' compounds, so a missing competing phase is likelier than usual.", "A partly filled 5f shell has several states in r²SCAN, and a calculation can end in one that is up to 0.1 eV per atom above the lowest, with another gap and another ranking of the magnetic orders. In our tests against measurement, r²SCAN bound trivalent americium too weakly, by about 0.8 eV for each Am atom, and tetravalent by 0.4. So it can make americium divalent where it really isn't.", "r²SCAN puts the filled 5f levels of americium too high and the empty ones too low, so the real gap may be much wider than r²SCAN's, as it was by 1.5 to 2 eV in our tests of three dioxides.", "r²SCAN can choose the wrong magnetic order, or give one to a crystal that really has none."], "caution": "The crystal's structure or ground state is in some doubt; see the notes after the results.", "values": {"band_gap_eV": 2.38, "gap_type": "indirect, but nearly direct", "least_direct_gap_eV": 2.41, "band_gap_with_spin_orbit_eV": null}, "structure": {"cell": {"a": 9.038, "c": 7.587}, "sites": [["Na", "18f", 0.0447, 0.2609, 0.6696], ["Am", "3a", 0, 0, 0], ["O", "18f", 0.0477, 0.2077, 0.1609]], "relaxed_in": "r²SCAN", "starting_structure": "a guess, made by putting other elements into another crystal's structure, with its cell estimated from like compounds, by learned potentials and a fit to DFT's volumes"}, "ground_state": {"method": "r²SCAN", "program": "our DFT code", "energy_above_hull_meV_per_atom": 0, "band_gap_eV": 0.53, "band_gap_with_spin_orbit_eV": 0.56, "magnetic_order": "antiferromagnetic", "kind_of_order_is_decided_in_this_method": false}, "notes_on_the_results": {"notes": ["HSE06 with spin–orbit coupling isn't set up here for magnets. The change that the coupling makes in r²SCAN would leave a gap of 2.41 eV, but what it does to this partly filled shell there needn't hold in HSE06.", "The remaining notes are on the crystal's structure and ground state.", "The ground state's moments on americium are the spins alone, without the orbital moments that spin–orbit coupling brings. The real moments on americium, and their order, may be quite different, or they may vanish.", "The magnetic order is undecided, since the lowest states are too close to rank with confidence.", "In its magnetic order, a distortion strains the crystal by up to 0.2% and shifts atoms by up to 0.01 Å, which is averaged out in the structure that is given."]}, "run_times": {"this_property": ["Our DFT code, HSE06 single point with band energies (26 atoms, 24 k-points, bands at 4 k-points, spin-polarised): 31 min on 16 vCPUs (Intel Xeon).", "Our DFT code, PBEsol+U single point, 2 runs (26 atoms, 8 k-points, spin-polarised): 16 s to 4.5 min each on 4 vCPUs (Intel Xeon).", "Our DFT code, PBEsol+U search for the lowest filling of the orbitals (26 atoms, 8 k-points, spin-polarised, light settings): 2.2 min on 4 vCPUs (Intel Xeon).", "Our DFT code, HSE06 single point (26 atoms, 24 k-points, spin-polarised): 39 min on 16 vCPUs (Intel Xeon).", "Together these used 19 vCPU-hours."]}}